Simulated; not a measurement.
{"material": "amorphous Ga₀.₈Zr₀.₂O₁.₆ on 4H-SiC", "family": "amorphous insulators on GaN and silicon carbide", "design": {"channel": "4H-SiC", "host": "Ga", "guest": "Zr", "share": 0.2, "nitrogen": 0}, "what": "one cell of amorphous Ga₀.₈Zr₀.₂O₁.₆", "formula": "Ga36Zr9O72", "method": "Quenched from the melt with the learned potential PET-MAD, which also gave the vibrations, and relaxed with its cell in r²SCAN (our DFT code). The gap with vibrations is from one snapshot, so its difference from the gap at rest is noisy. A gap is at Γ. It passes over one filled level for every 20 anions, and up to as many empty ones that are spread over fewer than ten atoms. The optical permittivity is from r²SCAN in VASP.", "check_against_measurements": {"summary": "Barriers for holes were compared with 18 photoemission values from three groups, mostly of simple oxides on GaN. A change of insulator within one group's values was 0.63 eV off, against 1.03 eV for predicting no change, but among the metal oxides alone it was hardly better than predicting no change. Barriers for electrons failed the same check (1.6 eV off, no better than no change), and oxynitrides, the interface's own dipole and the other properties are unchecked.", "properties": {"barrier for holes": {"bar": "missed, with an error in a change of 0.63 eV, where 0.5 was allowed and predicting no change gives 1.03", "least_change_taken_as_resolved": "0.65 eV"}}, "failed": {"barrier for electrons": "an error in a change of 1.63 eV, against a bar of 0.50 and 1.60 for predicting no change"}}, "known_limit": "Against 12 measured cases on GaN and SiC, ten of this method's conduction edges were within about 0.8 eV, as often high as low. MgO's was about 3 eV too low, and that of an oxide of Al and Ti 1.5 eV too high. So a change in the barrier for electrons between insulators was no better than predicting none.", "caveats": ["By our own rule, a cell is partly crystallised if its cations' strongest Bragg peak is over half a perfect crystal's. Glassy ones have 0.15 to 0.4 of it, and some lie between.", "The hybrid's gaps of these glasses can miss those of real films by about 2 eV either way. Silica's is 9.9 eV against a measured 8.9 (Afanas'ev and Stesmans, 2000), and MgO's barriers on GaN are 2.3 eV for holes and 0.1 for electrons, against a measured 1.2 and 2.8 (Supardan and colleagues, 2019)."], "quench_ps": 14.4, "partly_crystallised": false, "density_g_cm3": 4.825, "optical_permittivity_zz": 3.476, "gap_ev": {"r2scan": 3.171, "hse06": 4.29, "dielectric_dependent_pbe0": 5.402, "dielectric_dependent_pbe0_with_vibrations": 5.191}, "cations": {"Ga": {"anions_around": 4.389, "median_bond_angstrom": 1.873}, "Zr": {"anions_around": 6.667, "median_bond_angstrom": 2.172}}, "largest_force_left_ev_angstrom": 0.051, "structure_from_learned_potential": {"lattice_angstrom": [[11.554, 0.0, 0.0], [0.0, 11.554, 0.0], [0.0, 0.0, 11.554]], "sites_fractional": [["Ga", 0.3713, 0.1082, 0.2182], ["O", 0.1218, 0.5822, 0.3754], ["Ga", 0.5956, 0.0893, 0.6274], ["O", 0.9896, 0.2717, 0.084], ["O", 0.0316, 0.1094, 0.6918], ["O", 0.4697, 0.993, 0.9466], ["O", 0.3508, 0.8428, 0.8168], ["Ga", 0.4995, 0.9732, 0.3919], ["O", 0.4594, 0.8165, 0.3945], ["Ga", 0.5494, 0.8938, 0.8445], ["O", 0.8675, 0.2765, 0.5518], ["O", 0.2242, 0.3812, 0.3519], ["O", 0.93, 0.8806, 0.3076], ["O", 0.7614, 0.5036, 0.556], ["Ga", 0.8477, 0.8605, 0.8315], ["O", 0.3547, 0.2527, 0.9771], ["O", 0.2562, 0.6093, 0.7322], ["O", 0.0431, 0.6516, 0.687], ["O", 0.5079, 0.9762, 0.7059], ["O", 0.4696, 0.3744, 0.4397], ["O", 0.29, 0.0777, 0.7979], ["O", 0.8731, 0.8545, 0.6719], ["O", 0.4773, 0.2365, 0.1986], ["O", 0.8877, 0.6404, 0.4138], ["O", 0.6924, 0.7924, 0.5341], ["Ga", 0.3838, 0.5349, 0.6745], ["Zr", 0.9317, 0.4309, 0.1168], ["O", 0.3236, 0.782, 0.0827], ["Ga", 0.3901, 0.8281, 0.2301], ["Ga", 0.7484, 0.6571, 0.4939], ["Zr", 0.0962, 0.04, 0.8285], ["O", 0.5471, 0.4507, 0.1935], ["Ga", 0.0724, 0.4209, 0.3807], ["O", 0.705, 0.9311, 0.8635], ["O", 0.4624, 0.4061, 0.7143], ["O", 0.5801, 0.2411, 0.6099], ["Ga", 0.902, 0.903, 0.1477], ["Ga", 0.4236, 0.6816, 0.4685], ["O", 0.92, 0.9995, 0.8791], ["O", 0.3937, 0.5971, 0.3277], ["O", 0.2539, 0.2309, 0.5551], ["Ga", 0.3458, 0.9618, 0.7043], ["Ga", 0.811, 0.5312, 0.3107], ["O", 0.294, 0.962, 0.5561], ["Ga", 0.9059, 0.1551, 0.1426], ["O", 0.2371, 0.833, 0.2997], ["O", 0.2824, 0.7238, 0.5282], ["O", 0.7692, 0.4212, 0.1941], ["Ga", 0.9713, 0.0197, 0.3804], ["O", 0.1292, 0.8723, 0.7346], ["Ga", 0.6296, 0.7516, 0.0558], ["O", 0.8787, 0.0306, 0.5081], ["O", 0.3133, 0.4315, 0.1072], ["Ga", 0.3165, 0.3493, 0.4797], ["Ga", 0.885, 0.1406, 0.6428], ["Ga", 0.5504, 0.3292, 0.3084], ["Ga", 0.5414, 0.5977, 0.2608], ["Ga", 0.8688, 0.6853, 0.0389], ["Ga", 0.2225, 0.7522, 0.7982], ["O", 0.7448, 0.0538, 0.678], ["O", 0.1648, 0.9178, 0.9753], ["Ga", 0.7644, 0.9288, 0.5609], ["Ga", 0.901, 0.432, 0.5978], ["Ga", 0.6763, 0.4584, 0.0633], ["O", 0.7979, 0.3824, 0.9835], ["O", 0.7147, 0.6133, 0.0545], ["O", 0.929, 0.4521, 0.7534], ["O", 0.9213, 0.395, 0.3373], ["O", 0.5316, 0.7321, 0.1807], ["O", 0.2159, 0.1878, 0.1808], ["O", 0.4787, 0.9696, 0.233], ["O", 0.1295, 0.1522, 0.9581], ["O", 0.5524, 0.7604, 0.9222], ["O", 0.8398, 0.2171, 0.7962], ["O", 0.3084, 0.014, 0.1049], ["O", 0.7811, 0.1142, 0.0585], ["O", 0.9102, 0.6049, 0.2031], ["Ga", 0.8163, 0.3718, 0.8291], ["O", 0.6823, 0.405, 0.7493], ["Zr", 0.2466, 0.5266, 0.2359], ["Zr", 0.0514, 0.5519, 0.8529], ["Zr", 0.6015, 0.4015, 0.5735], ["O", 0.1299, 0.416, 0.9148], ["O", 0.1011, 0.4304, 0.1771], ["Zr", 0.1775, 0.3089, 0.0483], ["Zr", 0.153, 0.6021, 0.5581], ["O", 0.666, 0.5886, 0.3617], ["O", 0.5014, 0.5888, 0.5744], ["O", 0.1527, 0.6565, 0.1779], ["O", 0.6182, 0.0158, 0.486], ["O", 0.8926, 0.1508, 0.3056], ["O", 0.0035, 0.0276, 0.1422], ["O", 0.0456, 0.4509, 0.538], ["O", 0.5687, 0.1835, 0.8527], ["O", 0.5517, 0.4031, 0.9754], ["Ga", 0.8299, 0.2685, 0.3941], ["Ga", 0.4434, 0.3446, 0.0786], ["O", 0.283, 0.4835, 0.5582], ["O", 0.7776, 0.824, 0.089], ["Zr", 0.7588, 0.0969, 0.8918], ["O", 0.1514, 0.6843, 0.922], ["Ga", 0.4139, 0.1337, 0.8918], ["O", 0.3787, 0.0946, 0.3819], ["Ga", 0.1565, 0.0569, 0.0897], ["Ga", 0.1582, 0.7681, 0.0592], ["Ga", 0.2481, 0.1, 0.4775], ["Ga", 0.5578, 0.3421, 0.8262], ["O", 0.0717, 0.7819, 0.4896], ["O", 0.6804, 0.3192, 0.3998], ["O", 0.8935, 0.7244, 0.8849], ["O", 0.9553, 0.5505, 0.9944], ["Ga", 0.0164, 0.8058, 0.6398], ["Zr", 0.0206, 0.7149, 0.2979], ["O", 0.0006, 0.7829, 0.1116], ["Ga", 0.2152, 0.86, 0.4524], ["Ga", 0.3385, 0.9069, 0.9844], ["O", 0.1253, 0.0179, 0.4164]]}, "structure_after_r2scan": {"lattice_angstrom": [[11.343, -0.015, -0.221], [-0.015, 11.666, 0.003], [-0.221, 0.003, 11.662]], "sites_fractional": [["Ga", 0.3697, 0.1116, 0.219], ["O", 0.1261, 0.5813, 0.3774], ["Ga", 0.591, 0.0885, 0.6323], ["O", 0.9859, 0.2706, 0.0849], ["O", 0.0314, 0.1044, 0.69], ["O", 0.4732, 0.9952, 0.9511], ["O", 0.3537, 0.8479, 0.8206], ["Ga", 0.4939, 0.973, 0.395], ["O", 0.4541, 0.8169, 0.3936], ["Ga", 0.5424, 0.8923, 0.848], ["O", 0.8718, 0.2756, 0.5522], ["O", 0.22, 0.3776, 0.3553], ["O", 0.9315, 0.8794, 0.3048], ["O", 0.7627, 0.5028, 0.5572], ["Ga", 0.846, 0.8577, 0.8289], ["O", 0.3529, 0.2521, 0.9761], ["O", 0.2681, 0.6157, 0.7292], ["O", 0.0472, 0.6556, 0.6908], ["O", 0.503, 0.9791, 0.7101], ["O", 0.4701, 0.3761, 0.4384], ["O", 0.2867, 0.0771, 0.8005], ["O", 0.8715, 0.8539, 0.6716], ["O", 0.4781, 0.2365, 0.1996], ["O", 0.8945, 0.6384, 0.4142], ["O", 0.6941, 0.7886, 0.5238], ["Ga", 0.3924, 0.5385, 0.6712], ["Zr", 0.932, 0.4314, 0.1132], ["O", 0.3239, 0.7901, 0.0865], ["Ga", 0.3872, 0.826, 0.2347], ["Ga", 0.7536, 0.6541, 0.4897], ["Zr", 0.0958, 0.0381, 0.8294], ["O", 0.5454, 0.4502, 0.1916], ["Ga", 0.074, 0.4248, 0.3947], ["O", 0.7025, 0.9273, 0.8592], ["O", 0.4608, 0.4035, 0.7083], ["O", 0.5842, 0.2385, 0.6067], ["Ga", 0.9041, 0.902, 0.1466], ["Ga", 0.4274, 0.6804, 0.4668], ["O", 0.9203, 0.9953, 0.8776], ["O", 0.3961, 0.5965, 0.3273], ["O", 0.2573, 0.2305, 0.5556], ["Ga", 0.338, 0.9634, 0.7058], ["Ga", 0.8176, 0.5317, 0.308], ["O", 0.297, 0.9645, 0.5542], ["Ga", 0.9014, 0.156, 0.1427], ["O", 0.2229, 0.8279, 0.3017], ["O", 0.2874, 0.7256, 0.5267], ["O", 0.7712, 0.422, 0.1911], ["Ga", 0.9643, 0.0173, 0.3813], ["O", 0.136, 0.8735, 0.7323], ["Ga", 0.626, 0.7505, 0.06], ["O", 0.8726, 0.029, 0.5058], ["O", 0.3138, 0.4273, 0.1096], ["Ga", 0.3178, 0.3506, 0.4841], ["Ga", 0.8827, 0.1391, 0.6411], ["Ga", 0.5495, 0.3323, 0.3084], ["Ga", 0.5418, 0.5958, 0.2584], ["Ga", 0.8676, 0.6858, 0.0392], ["Ga", 0.2275, 0.7511, 0.7995], ["O", 0.7457, 0.0519, 0.6795], ["O", 0.162, 0.9174, 0.9739], ["Ga", 0.7585, 0.9271, 0.5593], ["Ga", 0.9027, 0.43, 0.6006], ["Ga", 0.6759, 0.4598, 0.0599], ["O", 0.7982, 0.3865, 0.98], ["O", 0.7118, 0.6134, 0.0531], ["O", 0.9283, 0.452, 0.7553], ["O", 0.9246, 0.3949, 0.341], ["O", 0.5324, 0.7319, 0.1843], ["O", 0.2133, 0.1891, 0.1799], ["O", 0.4729, 0.9691, 0.2375], ["O", 0.1239, 0.153, 0.9559], ["O", 0.5467, 0.7602, 0.926], ["O", 0.8427, 0.2143, 0.7968], ["O", 0.3087, 0.0236, 0.0988], ["O", 0.7766, 0.1142, 0.0517], ["O", 0.9156, 0.6053, 0.2036], ["Ga", 0.8196, 0.3663, 0.8293], ["O", 0.6823, 0.4022, 0.7493], ["Zr", 0.2458, 0.5191, 0.2371], ["Zr", 0.0442, 0.5575, 0.8561], ["Zr", 0.605, 0.3984, 0.5732], ["O", 0.1227, 0.4197, 0.918], ["O", 0.1026, 0.4296, 0.1702], ["Zr", 0.1751, 0.3086, 0.0461], ["Zr", 0.1563, 0.6079, 0.5626], ["O", 0.6713, 0.5856, 0.3576], ["O", 0.5092, 0.5888, 0.5732], ["O", 0.1595, 0.653, 0.1766], ["O", 0.6133, 0.0107, 0.4945], ["O", 0.8895, 0.1505, 0.3046], ["O", 0.0001, 0.0292, 0.1392], ["O", 0.0484, 0.4564, 0.5472], ["O", 0.5671, 0.1839, 0.8486], ["O", 0.5496, 0.4007, 0.9723], ["Ga", 0.8334, 0.269, 0.3935], ["Ga", 0.4448, 0.3436, 0.0778], ["O", 0.2854, 0.487, 0.556], ["O", 0.7771, 0.8228, 0.0863], ["Zr", 0.7585, 0.0928, 0.886], ["O", 0.1575, 0.6845, 0.9207], ["Ga", 0.4144, 0.134, 0.8949], ["O", 0.3763, 0.0959, 0.3816], ["Ga", 0.1522, 0.0599, 0.0873], ["Ga", 0.159, 0.7657, 0.0584], ["Ga", 0.2472, 0.1021, 0.4762], ["Ga", 0.5562, 0.3411, 0.8236], ["O", 0.0722, 0.7816, 0.4932], ["O", 0.6828, 0.3198, 0.3997], ["O", 0.8928, 0.723, 0.8852], ["O", 0.9558, 0.5551, 0.9975], ["Ga", 0.0165, 0.8071, 0.6396], ["Zr", 0.0308, 0.7168, 0.297], ["O", 0.0037, 0.7833, 0.1113], ["Ga", 0.2143, 0.8615, 0.4538], ["Ga", 0.3377, 0.9132, 0.988], ["O", 0.1219, 0.0182, 0.4165]]}, "run_times": ["r²SCAN and HSE06 on the channel's crystal in our DFT code (8 atoms): 8 s on 16 vCPUs (Intel Xeon).", "melt, quench and vibrations of the glass with PET-MAD, 6 runs (117 atoms): 2,547 to 2,969 s each on 4 vCPUs (AMD EPYC).", "r²SCAN relaxation of the glass in our DFT code, 6 runs (117 atoms): 190 to 483 s each on 16 vCPUs (AMD EPYC, Intel Xeon).", "levels of the glass in our DFT code, once with HSE06 and twice with dielectric-dependent PBE0, 6 runs (117 atoms): 322 to 690 s each on 16 vCPUs (AMD EPYC, Intel Xeon).", "melt and quench of the insulator on the channel with PET-MAD, 10 runs (284 atoms): 538 to 1,814 s each on 16 vCPUs (AMD EPYC, Intel Xeon).", "r²SCAN relaxation of the stack in our DFT code, 10 runs (380 atoms): 202 to 632 s each on 16 vCPUs (Intel Xeon)."]}